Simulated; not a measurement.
{"material": "I4₁/amd HfSiO₄(101) on Fm-3m Rh(100)", "what": "A dielectric film's permittivity, and the inverse capacitance of its ideal interface, calculated in r²SCAN+rVV10", "check_against_measurements": "The interface capacitance from this method failed its check against measurements, so it is only an ideal, abrupt interface's and shouldn't be taken for a real device's. On six measured capacitors it did worse than guessing, being about 60 m²/F too low for two of amorphous Al₂O₃, for which sapphire stood in, and from 7 too low to 9 too high for the others. The permittivities were far better than guessing, but also missed the bars that were set beforehand: the static one through a few crystals with soft modes, and the electronic one narrowly.", "cell": {"method": "Both lattices are from r²SCAN+rVV10 in VASP, and the electrode is strained to fit the film. This is the pair's smallest fit, whose faces needn't be those that would grow. The learned potential PET-MAD, with D3's dispersion, relaxed 32 placings and chose the endings and how the two lie. r²SCAN+rVV10 in our DFT code then relaxed the stack to 0.01 eV/Å, within any symmetry that it nearly had, and with the electrode's last 3 Å held where that potential left it. The DFT runs have no spin. It wasn't searched for unstable modes, and nothing tests whether the two would react.", "film": {"bulk_lattice_lengths_A": [6.557, 6.557, 5.963], "atoms": 120, "thickness_between_outer_atoms_A": 20.6, "plane_at_the_interface_before_relaxing": "4 O and 2 Hf"}, "electrode": {"bulk_lattice_lengths_A": [3.795, 3.795, 3.795], "atoms": 48, "thickness_between_outer_atoms_A": 9.6, "plane_at_the_interface_before_relaxing": "8 Rh", "strain_in_the_plane": "+3.6% and −2.6%"}, "shortest_distance_across": "2.14 Å, from the electrode's Rh to the film's O"}, "definitions": "The permittivity is along the film's normal. For a film of thickness t, 1/C per area is t/(ε ε₀) plus this one interface's inverse capacitance, and a capacitor's other interface adds its own. t counts from where the film would begin if all its atoms had the density of its middle, and each Å by which that plane is moved into the film adds 11.29/ε m²/F. A negative value only means that the film acts thinner than t. The added oxide thickness is the same quantity in Å of SiO₂. The electrode's imperfect screening is included. A small part of that, the Fermi level's rise within its bands, was worked out from its levels outside the program. Here t counts from 1.09 Å above the electrode's highest atom. Our DFT code's own output counts t from the input's dielectric_boundary, midway between the two sides, and lacks that small part, so it prints another value.", "with_relaxed_ions": {"method": "r²SCAN+rVV10, on 5×3 k-points with 0.15 eV of Gaussian smearing. A charged sheet over the film draws in 3×10¹² electrons per cm², and the values come from a straight line through the potential's change in the film. The ions relax in its field, at 0 K, with the film free along its normal and in shear but clamped in its plane. Constant forces cancel those that the first relaxation left.", "program": "Our DFT code (PAW, 500 eV)", "known_error": "The permittivity was a median of 4% from measurements at room temperature, on 39 crystals, but four of the five measured above 30 came out 18 to 110% too high. The inverse capacitance failed its check, and in trials on about 40 stacks a thicker film, a tighter relaxation or an electrode's finer k-mesh moved it by up to 0.8 m²/F, but for one that then fell into another structure.", "errors_from_the_lines_bend_and_any_leak_alone": {"permittivity": 0.03, "inverse_capacitance_m2_per_F": 0.03}, "static_permittivity": 11.5, "inverse_interface_capacitance_m2_per_F": 0.5, "added_oxide_thickness_A": 0.2}, "with_frozen_ions": {"method": "r²SCAN+rVV10, on 5×3 k-points with 0.15 eV of Gaussian smearing. A charged sheet over the film draws in 3×10¹² electrons per cm², and the values come from a straight line through the potential's change in the film. The ions are frozen.", "program": "Our DFT code (PAW, 500 eV)", "known_error": "The permittivity was 5% too high on average, against 36 measured crystals. This inverse capacitance wasn't compared with measurements. A k-mesh twice as fine moved it by up to 0.3 m²/F on ten electrodes. VASP repeated it within 0.5 on five of the six stacks that had a value in both codes.", "errors_from_the_lines_bend_and_any_leak_alone": {"permittivity": 0.002, "inverse_capacitance_m2_per_F": 0.02}, "electronic_permittivity": 3.77, "inverse_interface_capacitance_m2_per_F": -0.1, "added_oxide_thickness_A": 0.0}, "bulk_crystal": {"method": "The dielectric response of the film's bulk crystal in r²SCAN+rVV10, along the film's normal, at 0 K and in a fixed cell", "program": "our DFT code", "known_error": "Against measurements, the electronic value was 5% too high on average (41 crystals). The static one was a median of 5% off (43), but up to 60% too high where a mode is soft, and over three times too high in rutile.", "pressure_at_this_lattice_GPa": 0.7, "static_permittivity": 11.4, "electronic_permittivity": 3.77}, "structure": {"about": "As relaxed above. The first 120 atoms are the film's.", "cell_in_the_plane_A": [[5.512, 0.0], [-2.288, 10.542]], "symbols": "Hf O O O O Si Si O O O O Hf Hf O O O O Si Si O O O O Hf Hf O O O O Si Si O O O O Hf Hf O O O O Si Si O O O O Hf Hf O O O O Si Si O O O O Hf Hf O O O O Si Si O O O O Hf Hf O O O O Si Si O O O O Hf Hf O O O O Si Si O O O O Hf Hf O O O O Si Si O O O O Hf Hf O O O O Si Si O O O O Hf Rh Rh Rh Rh Rh Rh Rh Rh Rh Rh Rh Rh Rh Rh Rh Rh Rh Rh Rh Rh Rh Rh Rh Rh Rh Rh Rh Rh Rh Rh Rh Rh Rh Rh Rh Rh Rh Rh Rh Rh Rh Rh Rh Rh Rh Rh Rh Rh", "positions_A": "4.50 3.35 37.89; 3.13 4.79 38.06; -0.04 1.61 38.06; 2.88 2.15 37.59; 0.54 4.50 37.24; 0.27 0.22 37.31; 2.95 2.20 36.01; 4.29 3.19 35.87; 0.40 0.32 35.64; 1.68 2.78 35.20; 3.14 0.82 35.20; 0.30 4.32 34.91; 1.38 1.04 33.85; -0.05 2.55 33.49; 4.02 4.50 33.49; 1.27 5.04 33.24; 2.85 2.12 32.75; 4.15 3.09 32.72; 1.40 5.13 31.62; 1.08 0.82 31.60; 4.28 3.19 31.10; 3.99 0.40 30.84; 1.53 3.72 30.84; 2.54 1.90 30.52; -0.22 3.93 29.41; 2.23 0.16 29.10; 0.79 2.11 29.11; 3.54 2.64 28.81; 1.24 5.01 28.33; 0.93 0.70 28.31; 3.68 2.74 27.20; -0.53 3.70 27.18; 1.07 0.81 26.70; 2.38 3.29 26.41; 3.82 1.34 26.41; 0.93 4.78 26.10; 2.07 1.55 25.00; 0.62 3.05 24.68; -0.83 4.99 24.69; 0.32 0.27 24.41; 3.53 2.62 23.92; -0.69 3.59 23.89; 0.46 0.35 22.80; 1.77 1.30 22.75; -0.56 3.70 22.28; 4.66 0.89 22.02; 2.19 4.21 22.02; 3.22 2.40 21.68; 0.45 4.44 20.60; 2.98 0.70 20.21; 1.48 2.63 20.30; 4.19 3.18 19.96; 0.40 0.22 19.65; 1.66 1.25 19.46; 4.35 3.23 18.34; 0.19 4.14 18.35; 1.63 1.42 17.86; 3.15 3.95 17.54; 4.46 1.75 17.70; 0.07 0.03 17.54; 0.60 8.62 37.89; -0.77 10.06 38.06; 1.58 6.88 38.06; -1.02 7.42 37.59; 2.16 9.77 37.24; 1.88 5.49 37.31; -0.95 7.47 36.01; 0.39 8.46 35.87; 2.02 5.59 35.64; 3.30 8.05 35.20; -0.76 6.09 35.20; 1.91 9.59 34.91; 3.00 6.31 33.85; 1.57 7.82 33.49; 0.12 9.78 33.49; 2.89 10.31 33.24; -1.05 7.39 32.75; 0.25 8.36 32.72; 3.01 10.40 31.62; 2.70 6.09 31.59; 0.38 8.46 31.10; 0.09 5.67 30.83; 3.14 8.99 30.84; -1.36 7.17 30.52; 1.39 9.20 29.41; 3.84 5.43 29.10; 2.40 7.38 29.10; -0.36 7.91 28.81; 2.85 10.28 28.33; 2.54 5.97 28.31; -0.22 8.01 27.20; 1.08 8.98 27.18; 2.68 6.08 26.70; -1.52 8.56 26.41; -0.08 6.61 26.41; 2.54 10.05 26.10; 3.68 6.82 24.99; 2.23 8.32 24.67; 0.79 10.26 24.68; 1.93 5.54 24.40; -0.37 7.89 23.91; 0.92 8.85 23.89; 2.06 5.63 22.79; 3.38 6.58 22.75; 1.04 8.96 22.27; 0.75 6.17 22.00; -1.71 9.47 22.04; -0.69 7.67 21.65; 2.07 9.69 20.61; -0.95 5.96 20.18; 3.09 7.88 20.28; 0.29 8.43 19.92; 1.95 5.52 19.57; 3.24 6.52 19.40; 0.50 8.51 18.30; 1.89 9.37 18.39; 3.23 6.66 17.79; -0.59 9.32 17.45; 0.57 7.07 17.56; 1.62 5.31 17.45; -1.06 5.54 6.00; 3.02 4.22 7.80; -1.05 5.54 9.70; 3.02 4.24 11.59; -1.04 5.53 13.56; 3.03 3.95 15.41; 1.70 5.54 6.00; 0.26 4.22 7.80; 1.70 5.54 9.70; 0.27 4.24 11.61; 1.74 5.52 13.57; 0.29 4.06 15.26; -0.94 8.17 6.00; 3.13 6.85 7.80; -0.95 8.16 9.70; 3.14 6.85 11.65; -0.93 8.18 13.49; 3.18 6.90 15.44; 1.82 8.17 6.00; 0.38 6.85 7.80; 1.81 8.16 9.70; 0.39 6.84 11.63; 1.79 8.16 13.53; 0.36 6.83 15.41; 1.47 0.27 6.00; 3.25 9.49 7.80; 1.46 0.26 9.68; 3.23 9.47 11.60; 1.46 0.31 13.40; 3.23 9.64 15.12; 4.22 0.27 6.00; 0.49 9.49 7.80; 4.23 0.25 9.68; 0.48 9.47 11.58; 4.12 0.27 13.41; 0.49 9.69 15.36; 1.58 2.90 6.00; 0.14 1.58 7.80; 1.58 2.92 9.67; 0.15 1.58 11.56; 1.64 2.89 13.42; 4.34 1.61 15.57; 4.34 2.90 6.00; 2.90 1.58 7.80; 4.34 2.91 9.68; 2.90 1.59 11.54; 4.35 2.88 13.36; 1.62 1.63 15.63"}, "run_times": ["structure search with the learned potential PET-MAD and D3 (168 atoms): 538 s on 16 vCPUs (AMD EPYC).", "r²SCAN+rVV10 relaxation of the stack in our DFT code (168 atoms): 400 s on 32 vCPUs (AMD EPYC).", "r²SCAN+rVV10 gating of the stack with frozen ions in our DFT code (168 atoms): 665 s on 32 vCPUs (AMD EPYC).", "r²SCAN+rVV10 gating of the stack with relaxed ions in our DFT code (168 atoms): 2,831 s on 60 vCPUs (Intel Xeon).", "r²SCAN+rVV10 dielectric response of the bulk crystal in our DFT code (12 atoms): 65 s on 16 vCPUs (AMD EPYC)."]}